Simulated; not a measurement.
{"formula": "TmPtSb", "space_group": "F-43m", "property": "point defect", "of": {"defect": "Ge on Sb's site"}, "method": {"name": "r²SCAN supercell at one k-point, searched from several starting structures in PBEsol, corrected for its size, and set against HSE06's band edges", "program": "VASP 6.6.1, with our DFT code for the band edges and the permittivity, and pydefect 0.10.1 for the correction", "known_error": "Twenty-four acceptors' levels were 0.26 eV from measured ones on average, and mostly too deep; formation energies were 0.5 eV off for Schottky and Frenkel pairs, nearly all in halides, and a like calculation of neutral oxygen vacancies was 0.8 eV off."}, "notes": ["Charges from +1 to −1 were calculated, in a supercell of 48 atoms whose images lie 11.3 Å apart. There, at one mean-value k-point, away from Γ, VASP relaxed eight defect structures with PBEsol, and then, with r²SCAN, the best at each charge that the defect held. A relaxation stops, often at its first step in the second functional, once it is predicted to gain under 4 meV more in the first or 8 meV in the second, and that gain is counted. One that runs out of steps may have up to 50 meV left. The size correction (after Kumagai and Oba) uses a static permittivity of 16.8, from our DFT code's perturbation theory with r²SCAN. That functional gives this crystal a direct gap of only 0.29 eV, so the permittivity is a rough one, from a coarse k-mesh that avoids the points of high symmetry.", "This method can miss carriers that trap themselves on low-spin Co in its oxides, so it may miss one on Pt here, and a shallow level may in truth be deep.", "Only the nearest neighbours are listed, so longer bonds may be left out.", "The remaining notes are on the crystal's structure and ground state.", "Tm is calculated as trivalent, with its 4f electrons held in the core, so their moment and levels are left out. Its PAW file is pslibrary's, regenerated with an added f projector that was set by agreement with VASP.", "Tm's empty 4f level may really lie below the conduction band, and narrow the gap.", "The ground state's band edges weren't searched for again with spin–orbit coupling, so its gap with that may be too wide. The ground state's two gaps alone don't show whether spin–orbit coupling has inverted the bands.", "With spin–orbit coupling a gap in r²SCAN is usually too narrow, unless the bands are inverted, so it needn't be nearer the real one than the gap without.", "The ground state's values with spin–orbit coupling are our DFT code's without it, plus the changes that VASP finds in r²SCAN, since our DFT code can't add it with our PAW files that hold 4f electrons in the core."], "caution": "The crystal's structure or ground state is in some doubt; see the notes after the results.", "values": {"host_band_gap_eV": 0.61, "stable_charges": [0, -1], "transition_levels": [{"charges": "0/-1", "above_valence_band_eV": 0.01, "below_conduction_band_eV": 0.6, "kind": "shallow acceptor"}], "formation_energy_with_fermi_level_at_valence_band_top_eV": {"0": 0.35, "-1": 0.37}, "formation_energy_with_fermi_level_in_mid_gap_eV": 0.06, "growth_for_these_energies": {"favours_the_defect": "most", "chemical_potentials_from_elements_at_0_K_eV": {"Ge": 0.0, "Sb": -0.41}, "in_equilibrium_with": ["solid TmPtGe from the Materials Project"]}}, "structure": {"cell": {"a": 6.511}, "sites": [["Tm", "4a", 0, 0, 0], ["Pt", "4c", 0.25, 0.25, 0.25], ["Sb", "4b", 0.5, 0.5, 0.5]], "relaxed_in": "r²SCAN", "starting_structure": "a calculated one from the Materials Project"}, "ground_state": {"method": "r²SCAN", "program": "our DFT code", "energy_above_hull_meV_per_atom": 0, "magnetic_order_without_4f_moments": "none"}, "notes_on_the_results": {"notes": ["Aligned by the mean electrostatic potential, HSE06's valence-band top lies 0.14 eV below r²SCAN's, and its conduction-band bottom 0.20 eV above r²SCAN's, whose gap is 0.28 eV with the supercell's settings. These values leave out spin–orbit coupling, which narrows the ground state's gap by 0.23 eV. The 4f electrons of Tm are held in the core, so any band edge, level or trapping that they would bring is left out. Unless it is said below, a deep level stays put while those edges move, so its depth changes by that edge's shift.", "The level (0/−1) is shallow: no deeper state of its hole was found by a search that began in PBEsol, and a hydrogen-like model with a calculated band mass of 0.31 free-electron masses binds it by roughly 0.015 eV.", "At a charge of −1, it has 4 Pt at 2.78 Å and 6 Tm at 3.20 Å, where Sb had 4 Pt at 2.82 Å and 6 Tm at 3.26 Å.", "With the Fermi level less than 0.24 eV below the conduction-band bottom its energy is below zero, so it would form until it had pushed the Fermi level back.", "The remaining notes are on the crystal's structure and ground state.", "Without spin–orbit coupling, a narrow gap in r²SCAN of a compound of Sb, Te, Hg or Tl can be too wide as well as too narrow."]}, "run_times": {"this_property": ["Our DFT code, r²SCAN single point (3 atoms, 5×5×5 k-mesh): 4 s on 4 vCPUs (AMD EPYC).", "Our DFT code, HSE06 single point (3 atoms, 6×6×6 k-mesh): 12 s on 16 vCPUs (AMD EPYC).", "Our DFT code, HSE06 single point with band energies (3 atoms, 6×6×6 k-mesh, bands at 2 k-points): 25 s on 16 vCPUs (AMD EPYC).", "Our DFT code, r²SCAN single point with band energies (3 atoms, 7×7×7 k-mesh, bands at 4 k-points): 5 s on 4 vCPUs (AMD EPYC).", "Our DFT code, r²SCAN DFPT permittivity and Born charges with their ground state (3 atoms, 5×5×5 k-mesh): 31 s on 4 vCPUs (AMD EPYC).", "Our DFT code, r²SCAN DFPT Γ-point phonons with their ground state (3 atoms, 5×5×5 k-mesh): 48 s on 4 vCPUs (AMD EPYC).", "pydefect, finite-size charge corrections, 7 runs: 2 to 3 s each on 4 vCPUs (AMD EPYC), summing to 15 s.", "Its runs, timed or not, include those on the perfect crystal, and any on an element, but not those behind its hull of competing phases."]}}